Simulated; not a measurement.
{"formula": "KAgSrCl4", "space_group": "P2_1/m", "property": "spin–orbit splittings at the band edges", "method": {"name": "r²SCAN with spin–orbit coupling", "program": "dft", "known_error": "In our tests on 11 semiconductors with no atom heavier than tellurium, r²SCAN's split-off energies were typically 5% under the measured ones (in Carrier and Wei, arXiv:cond-mat/0403409), while its gaps are usually too narrow, and its spin splittings have had only one test against measurement (Sakano et al., arXiv:1205.3005)."}, "notes": ["The bands, and so the gap, were made self-consistent with spin–orbit coupling, with no atom moved.", "The crystal has an inversion, which with time reversal keeps every level twofold, so no band's spins are split.", "Coordinates of k are in the reciprocal axes of the conventional cell.", "The remaining notes are on the crystal's structure and ground state.", "r²SCAN+rVV10 puts Cu's and Ag's filled d levels too high, so such a compound's gap is typically 1 to 2 eV too narrow, and can close."], "structure": {"cell": {"a": 7.021, "b": 6.834, "c": 8.517, "beta": 108.76}, "sites": [["K", "2e", 0.2258, 0.25, 0.0528], ["Ag", "2e", 0.7518, 0.25, 0.6969], ["Sr", "2e", 0.2296, 0.25, 0.5586], ["Cl", "2e", 0.5322, 0.25, 0.393], ["Cl", "2e", 0.544, 0.25, 0.88], ["Cl", "4f", 0.0238, 0.5115, 0.7258]], "relaxed_in": "r²SCAN+rVV10", "starting_structure": "a calculated one from the Alexandria database"}, "values": {"r²SCAN_gap_without_the_coupling_eV": 3.82, "r²SCAN_gap_with_the_coupling_eV": 3.8, "valence_top_at": "near k = (0.37, 0, −0.62)", "conduction_bottom_at": "Γ", "valence_spin_splitting_meV": 0, "valence_spin_splitting_coefficient_α_eV_Å": 0, "conduction_spin_splitting_meV": 0, "conduction_spin_splitting_coefficient_α_eV_Å": 0}, "ground_state": {"method": "r²SCAN+rVV10", "program": "dft", "energy_above_hull_meV_per_atom": 81, "magnetic_order": "none"}, "notes_on_the_results": {"notes": ["Without the coupling, neither edge is a threefold level that lies clear of the other bands, so no split-off energy is given."]}, "run_times": {"this_property": ["r²SCAN single point, 2 runs (14 atoms): 14 s (24 k-points) and 31 s (96 k-points) on 4 vCPUs (Intel Xeon).", "r²SCAN single point with band energies, 2 runs (14 atoms, 24 k-points): 13 s (bands at 37 k-points) and 25 s (bands at 84 k-points) on 16 vCPUs (Intel Xeon).", "r²SCAN+SOC single point with band energies (14 atoms, 24 k-points, with a search for the band edges over many further k-points): 26 s on 16 vCPUs (Intel Xeon).", "Together these used 20 vCPU-minutes."]}}